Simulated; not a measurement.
{"formula": "ScAuZnIn", "space_group": "F-43m", "property": "Bader charges", "method": {"name": "r²SCAN, with Bader's analysis of the density", "program": "our DFT code", "known_error": "In our tests on over 100 crystals, our DFT code's and VASP's mean charges of an element differed by 0.01 e in the median, and by about 0.3 e at most, in perchlorates, where our DFT code's match a calculation with all the electrons."}, "notes": ["A Bader charge is not an oxidation state: in a salt it's usually smaller, and in an alloy it also counts how the atoms share the space.", "Our own script averages the atoms' charges, and gives any maximum of the density on a bond between two like atoms of a non-metal or metalloid to those atoms.", "Electrons between the atoms, as in an electride, count as an atom's unless the density has a maximum there.", "The values leave out spin–orbit coupling."], "values": {"mean_charges_e": {"Sc": 1.54, "Au": -1.4, "Zn": -0.36, "In": 0.22}, "mean_basin_volumes_Å3": {"Sc": 11.4, "Au": 25.4, "Zn": 17.9, "In": 19.4}}, "structure": {"cell": {"a": 6.666}, "sites": [["Sc", "4a", 0, 0, 0], ["Au", "4c", 0.25, 0.25, 0.25], ["Zn", "4d", 0.75, 0.75, 0.75], ["In", "4b", 0.5, 0.5, 0.5]], "relaxed_in": "r²SCAN", "starting_structure": "a calculated one from the Alexandria database"}, "ground_state": {"method": "r²SCAN", "program": "our DFT code", "energy_above_hull_meV_per_atom": 75, "magnetic_order": "none"}, "run_times": {"this_property": ["Our DFT code, r²SCAN single point with Bader charges (4 atoms, 14×14×14 k-mesh): 16 s on 4 vCPUs (AMD EPYC)."]}}